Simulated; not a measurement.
{"formula": "Co10GeB3", "space_group": "Fm-3m", "property": "orbital make-up of the electronic states", "method": {"name": "r²SCAN, with Löwdin's projections of the states", "program": "our DFT code", "known_error": "In our tests on 61 crystals, our DFT code and VASP agreed within 0.05 eV on a centre and 1 point on a share nine times in ten, but another choice of orbitals often changes a share by 10 to 60% of itself, and typically moves a centre by 0.1 eV, or by 0.3 for an early metal's d and 0.7 for a metal's p."}, "notes": ["Our DFT code projects the states on free atoms' orbitals, made orthogonal by Löwdin's method, and our own script averages over energy, so counts and shares are approximate.", "A shell's centre is the mean energy of the middle 80% of its filled states, over all its element's atoms, and its marks are the means around their 10% and 90% points. Its count includes its share of the bonds, so a formally empty shell has one too.", "Energies are from the Fermi level, and states are counted down to −12 eV, or −17 for Ge 4s, Ge 4p and B 2p. A shell may have gaps between its marks, so its centre is a mean and needn't be a level. Weight in a distant band can pull a mark far out, and the centre too.", "Densities of states are of both spins, and are converged to about 5%, except beside narrow peaks and in dips. Those at the Fermi level are averaged over about 0.1 eV, so beside a steep edge they take in its tail.", "The rest of the states lies in shells that aren't named, such as most elements' outer s, or in no orbital, as between the atoms. Most metals' empty p shells aren't projected on, so their neighbours' counts and shares take in part of that weight.", "The remaining notes are on the crystal's structure and ground state.", "r²SCAN puts the magnetic metals Cr, Fe and Co too low in energy beside many of their compounds, so one that has been made can seem unstable, most of all where that element is among its competing phases.", "r²SCAN can give a metal moments that are too large, or that the real one lacks, and can choose the wrong order."], "structure": {"cell": {"a": 10.333}, "sites": [["Co", "32f", 0.3803, 0.3803, 0.3803], ["Co", "48h", 0, 0.1675, 0.1675], ["Ge", "8c", 0.25, 0.25, 0.25], ["B", "24e", 0.2796, 0, 0]], "relaxed_in": "r²SCAN", "starting_structure": "a calculated one from the Alexandria database"}, "values": {"filled_shells": {"Co 3d": {"electrons_per_atom": 7.8, "centre_eV": -2.56, "lower_mark_eV": -4.9, "upper_mark_eV": -0.7}, "Ge 4s": {"electrons_per_atom": 1.4, "centre_eV": -9.81, "lower_mark_eV": -11.5, "upper_mark_eV": -4.5}, "Ge 4p": {"electrons_per_atom": 3.1, "centre_eV": -4.67, "lower_mark_eV": -7.0, "upper_mark_eV": -1.5}, "B 2p": {"electrons_per_atom": 2.8, "centre_eV": -4.67, "lower_mark_eV": -6.8, "upper_mark_eV": -2.0}}, "states_at_the_fermi_level_per_eV_per_atom": 1.08, "mean_states_per_eV_per_atom_in_ranges_from_the_fermi_level": {"−1.5 to 0 eV": 1.05, "−0.3 to 0 eV": 0.83, "0 to 0.3 eV": 0.92, "0 to 1.5 eV": 0.71}, "shares_at_the_fermi_level_percent": {"Co 3d": 92, "B 2p": 3, "Ge 4p": 1, "the rest": 4}, "states_at_the_fermi_level_per_eV_per_atom_of_its_element": {"Co 3d": 1.39, "Ge 4s": 0.074, "Ge 4p": 0.17, "B 2p": 0.14}}, "ground_state": {"method": "r²SCAN", "program": "our DFT code", "energy_above_hull_meV_per_atom": 61, "magnetic_order": "ferromagnetic"}, "notes_on_the_results": {"notes": ["Within 1.5 eV of the Fermi level the density of states, per eV and atom and averaged over about 0.1 eV, is highest (1.40) at −1.20 eV. Within 1.5 eV of the Fermi level it is lowest (0.35) at the upper end of that range."]}, "run_times": {"this_property": ["Our DFT code, r²SCAN single point with density of states (28 atoms, 6×6×6 k-mesh, 11×11×11 k-mesh for the density of states, spin-polarised): 93 s on 16 vCPUs (AMD EPYC)."]}}